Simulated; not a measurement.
{"material": "HfO2 with La on 6.25% of the cation sites and compensating vacancies on 1.56% of the O sites, with the dopants in quasi-random arrangement 2, stress-free", "series": ["HfO2 with 2 La on cation sites and 1 anion vacancy, in a cell of 32 formula units, stress-free: the dopants' arrangement changes", "HfO2 with 2 X on cation sites and 1 anion vacancy, in a cell of 32 formula units, with the dopants in quasi-random arrangement 2, stress-free: the element X changes", "HfO2 with 2n La on cation sites and n anion vacancies, in a cell of 32 formula units, with the dopants in quasi-random arrangement 2, stress-free: the number n changes"], "method": "Plane-wave PAW DFT in our DFT code, with static nuclei, in a neutral periodic cell of 32 formula units, Hf30La2O63. Structures were searched with the learned potential PET-MAD, which also proposed the steps, and relaxed on r²SCAN+rVV10's forces at the k-point (¼, ¼, ¼). Values in r²SCAN, PBEsol and LDA are each relaxed again in that functional, on its own lattice, and HSE06's are single points on the r²SCAN+rVV10 structures. Energies, gaps and charges are taken on four k-points that include Γ, after a search for lower electronic states, which also tries spin in the main method, and in the others if the gap is narrow. A gap is between the last filled and the first empty level there, a defect's included. The smooth cutoff is centred at 570 eV, or 510 eV in HSE06. The cell's edges are free and its angles held, but for the monoclinic phase's own. The polar phase's long axis is a, its polar and spacer layers alternate along b, and its polar axis is c. Space groups are those of the pure oxides. Each phase was tested for a plateau by relaxing its atoms further, towards 0.001 eV/Å, and then its cell if they moved, and any fall of over 0.5 meV per formula unit was kept. The cations are in one fixed quasi-random arrangement. Coordinations are Hoppe's effective ones, with their weighted bond lengths. PET-MAD tried each compensating vacancy or guest anion on each site in turn, separately in each stress-free phase. The search for the tetragonal phase leans against forms in which Hf and Zr lose their eighth bond, and of two searches for a sevenfold phase, one that keeps it whole is preferred to one that half collapses. Two cells' levels are lined up by the mean electrostatic potential at their O atoms. There is no vibrational, surface or interface energy.", "known_errors": ["The checks against measurements give mean differences, for r²SCAN+rVV10 unless another method is named. Our marks were set beforehand. A value's is in brackets, and changes between compositions or stresses have to be within 50% of their size, with 80% going the right way.", "The polar phase's lattice constants, against measured ones of HfO2 with Ce, Y or Zr and of ZrO2: 0.6% off on 16 values (mark 1%). This met our marks.", "The HSE06 gap, against a film of Hf0.5Zr0.5O2: 6% too high on 1 value (mark 10%). This met our marks.", "The tetragonal phase's energy over the monoclinic's at 0 K, against the heats of that change in hot HfO2 and ZrO2: 28% too high on 2 values (mark 30%); the change is 98% off. This missed our marks.", "Whether the dopants with which one lab found a high remanent polarisation (Y, La, Sr, Ba, Nd, Sm and Er) favour polar over monoclinic HfO2, at 6.25%, more than those with a low one (Al, Ga, In, Mg, Co and Ni): 42 of 42 pairs go the right way. This met our marks. The order within either group wasn't tested.", "Which way HfO2's phases move with more Y, Sr, Ba, Mg or Ce, against experiment: 5 of 6 go the right way. This met our marks. The wrong one is Mg's.", "Other dopants weren't checked, nor the effects of vacancies or strain.", "VASP's r²SCAN+rVV10 differs by 6% on 23 energies (of 36 meV per formula unit on average).", "In undoped crystals, on 33 energies (of 47 meV per formula unit on average), the differences from the RPA are 6% for r²SCAN+rVV10, 33% for r²SCAN, 13% for PBEsol, 35% for LDA and 50% for HSE06.", "A doped cell's stress-free phases are searched twice, the second time harder. So a lower form may remain.", "Another quasi-random arrangement of the dopants changed 84 energies between phases by 24% on average, and 28 meV per formula unit at most."], "doubts": ["Some of these results are doubtful; see the notes after them."], "energy_over_the_polar_phase_meV_per_formula_unit": {"monoclinic (P2₁/c)": {"r²SCAN+rVV10": -20.3, "r²SCAN": -35.0, "PBEsol": -36.0, "LDA": -25.5, "HSE06": -40.7, "methods_agree_on_the_sign": "yes"}, "antipolar orthorhombic (Pbca)": {"r²SCAN+rVV10": -25.5, "r²SCAN": -20.8, "PBEsol": -20.3, "LDA": -22.2, "HSE06": -15.7, "methods_agree_on_the_sign": "yes"}, "tetragonal (P4₂/nmc)": {"r²SCAN+rVV10": 3.1, "r²SCAN": 7.9, "PBEsol": 2.2, "LDA": -5.8, "HSE06": 7.1, "methods_agree_on_the_sign": "no"}, "non-polar orthorhombic (Pbcn)": {"r²SCAN+rVV10": 56.9, "r²SCAN": 17.6, "PBEsol": 55.7, "LDA": 107.7, "HSE06": -2.2, "methods_agree_on_the_sign": "no"}}, "lowest_of_these": {"r²SCAN+rVV10": "antipolar", "r²SCAN": "monoclinic", "PBEsol": "monoclinic", "LDA": "monoclinic", "HSE06": "monoclinic"}, "changes": {"from": "HfO2 with La on 6.25% of the cation sites and compensating vacancies on 1.56% of the O sites, stress-free", "the polar phase's own energy, in meV per formula unit": {"r²SCAN+rVV10": 3.7, "r²SCAN": 1.9, "PBEsol": 2.8, "LDA": 4.1, "HSE06": -0.7, "methods_agree_on_the_sign": "too close to tell"}, "the monoclinic (P2₁/c) phase's energy over the polar phase's, in meV per formula unit": {"r²SCAN+rVV10": -3.5, "r²SCAN": -2.8, "PBEsol": -3.4, "LDA": -4.2, "HSE06": -0.9, "methods_agree_on_the_sign": "too close to tell"}, "the antipolar orthorhombic (Pbca) phase's energy over the polar phase's, in meV per formula unit": {"r²SCAN+rVV10": -14.5, "r²SCAN": -13.4, "PBEsol": -11.6, "LDA": -11.6, "HSE06": -10.2, "methods_agree_on_the_sign": "yes"}, "the tetragonal (P4₂/nmc) phase's energy over the polar phase's, in meV per formula unit": {"r²SCAN+rVV10": -29.8, "r²SCAN": -25.6, "PBEsol": -25.3, "LDA": -27.2, "HSE06": -20.5, "methods_agree_on_the_sign": "yes", "note": "In the other case the tetragonal cell has lost many of its eighth bonds."}, "the non-polar orthorhombic (Pbcn) phase's energy over the polar phase's, in meV per formula unit": {"r²SCAN+rVV10": -20.0, "r²SCAN": -18.8, "PBEsol": -17.3, "HSE06": -19.5, "methods_agree_on_the_sign": "yes among these, but there is no value in LDA", "note": "The other case's record lists a doubt on this."}, "the polar phase's gap, in eV": {"r²SCAN+rVV10": 0.62, "r²SCAN": 0.61, "PBEsol": 0.57, "LDA": 0.58, "HSE06": 0.71, "methods_agree_on_the_sign": "yes"}, "the polar phase's last filled and first empty levels, in eV": {"HSE06": [-0.02, 0.68]}}, "phases": {"polar orthorhombic (Pca2₁)": {"search": "PET-MAD relaxed 91 starts, of which 91 kept this phase, and r²SCAN+rVV10 refined 17.", "r²SCAN+rVV10": {"a_b_c_A": [5.253, 5.073, 5.09], "volume_per_cation_site_A3": 33.91, "by_element": {"La": {"coordination": 7.1, "bond_A": 2.423, "bader_charge_e": 2.16}, "Hf": {"coordination": 6.6, "bond_A": 2.127, "bader_charge_e": 2.73}, "O": {"coordination": 3.3, "bond_A": 2.132, "bader_charge_e": -1.37}}, "mean_anion_shifts_from_fluorite_A": {"tetragonal_along_a": 0.317, "polar_along_c": 0.239, "antipolar_along_c": 0.236}, "rms_shift_from_the_pure_phase_A": 0.23}, "r²SCAN": {"a_b_c_A": [5.27, 5.084, 5.104]}, "PBEsol": {"a_b_c_A": [5.247, 5.071, 5.089]}, "LDA": {"a_b_c_A": [5.198, 5.03, 5.047]}, "gap_eV": {"r²SCAN+rVV10": 4.6, "r²SCAN": 4.64, "PBEsol": 4.08, "LDA": 4.06, "HSE06": 5.76}, "lowest_sites_found": [{"what": "anion vacancy", "bonded_sites": ["Hf", "Hf", "La"], "nearest_dopant_A": 2.2}]}, "monoclinic (P2₁/c)": {"search": "PET-MAD relaxed 91 starts, of which 91 kept this phase, and r²SCAN+rVV10 refined 16.", "r²SCAN+rVV10": {"a_b_c_A": [5.284, 5.121, 5.218], "angles_deg": [90.0, 90.0, 98.9], "volume_per_cation_site_A3": 34.88, "by_element": {"La": {"coordination": 6.4, "bond_A": 2.37, "bader_charge_e": 2.14}, "Hf": {"coordination": 6.6, "bond_A": 2.126, "bader_charge_e": 2.72}, "O": {"coordination": 3.4, "bond_A": 2.132, "bader_charge_e": -1.36}}}, "r²SCAN": {"a_b_c_A": [5.323, 5.146, 5.217], "angles_deg": [90.0, 90.0, 99.1]}, "PBEsol": {"a_b_c_A": [5.298, 5.129, 5.209], "angles_deg": [90.0, 90.0, 99.3]}, "LDA": {"a_b_c_A": [5.238, 5.08, 5.173], "angles_deg": [90.0, 90.0, 99.2]}, "gap_eV": {"r²SCAN+rVV10": 4.06, "r²SCAN": 4.12, "PBEsol": 3.58, "LDA": 3.53, "HSE06": 5.11}, "last_filled_and_first_empty_levels'_shifts_from_the_polar_phase_eV": {"HSE06": [0.05, -0.6]}, "lowest_sites_found": [{"what": "anion vacancy", "bonded_sites": ["Hf", "Hf", "La"], "nearest_dopant_A": 2.1}]}, "antipolar orthorhombic (Pbca)": {"search": "PET-MAD relaxed 91 starts, of which 91 kept this phase, and r²SCAN+rVV10 refined 2.", "r²SCAN+rVV10": {"a_b_c_A": [5.258, 5.018, 5.094], "volume_per_cation_site_A3": 33.6, "by_element": {"La": {"coordination": 6.7, "bond_A": 2.41, "bader_charge_e": 2.15}, "Hf": {"coordination": 6.7, "bond_A": 2.13, "bader_charge_e": 2.72}, "O": {"coordination": 3.3, "bond_A": 2.133, "bader_charge_e": -1.36}}}, "r²SCAN": {"a_b_c_A": [5.269, 5.034, 5.11]}, "PBEsol": {"a_b_c_A": [5.254, 5.018, 5.092]}, "LDA": {"a_b_c_A": [5.21, 4.975, 5.047]}, "gap_eV": {"r²SCAN+rVV10": 4.54, "r²SCAN": 4.55, "PBEsol": 3.98, "LDA": 3.93, "HSE06": 5.7}, "last_filled_and_first_empty_levels'_shifts_from_the_polar_phase_eV": {"HSE06": [0.13, 0.06]}, "lowest_sites_found": [{"what": "anion vacancy", "bonded_sites": ["Hf", "Hf", "La"], "nearest_dopant_A": 2.0}]}, "tetragonal (P4₂/nmc)": {"search": "PET-MAD relaxed 131 starts, of which 91 kept this phase, and r²SCAN+rVV10 refined 12.", "r²SCAN+rVV10": {"a_b_c_A": [5.108, 5.097, 5.156], "volume_per_cation_site_A3": 33.56, "by_element": {"La": {"coordination": 7.9, "bond_A": 2.456, "bader_charge_e": 2.16}, "Hf": {"coordination": 6.7, "bond_A": 2.135, "bader_charge_e": 2.73}, "O": {"coordination": 3.4, "bond_A": 2.144, "bader_charge_e": -1.37}}, "rms_shift_from_the_pure_phase_A": 0.41, "share_of_Hf_and_Zr_with_eight_bonds_of_those_that_vacancies_allow": 0.27}, "r²SCAN": {"a_b_c_A": [5.119, 5.109, 5.177]}, "PBEsol": {"a_b_c_A": [5.105, 5.095, 5.152]}, "LDA": {"a_b_c_A": [5.063, 5.052, 5.101]}, "gap_eV": {"r²SCAN+rVV10": 4.68, "r²SCAN": 4.72, "PBEsol": 4.15, "LDA": 4.11, "HSE06": 5.86}, "last_filled_and_first_empty_levels'_shifts_from_the_polar_phase_eV": {"HSE06": [-0.05, 0.04]}, "lowest_sites_found": [{"what": "anion vacancy", "bonded_sites": ["Hf", "Hf", "Hf", "La"], "nearest_dopant_A": 2.1}]}, "non-polar orthorhombic (Pbcn)": {"search": "PET-MAD relaxed 91 starts, of which 89 kept this phase, and r²SCAN+rVV10 refined 2.", "r²SCAN+rVV10": {"a_b_c_A": [5.701, 4.955, 5.216], "volume_per_cation_site_A3": 36.84, "by_element": {"La": {"coordination": 5.1, "bond_A": 2.332, "bader_charge_e": 2.13}, "Hf": {"coordination": 5.8, "bond_A": 2.081, "bader_charge_e": 2.73}, "O": {"coordination": 2.9, "bond_A": 2.086, "bader_charge_e": -1.37}}}, "r²SCAN": {"a_b_c_A": [5.733, 4.957, 5.237]}, "PBEsol": {"a_b_c_A": [5.7, 4.958, 5.212]}, "LDA": {"a_b_c_A": [5.592, 4.948, 5.147]}, "gap_eV": {"r²SCAN+rVV10": 4.09, "r²SCAN": 4.13, "PBEsol": 3.69, "LDA": 3.66, "HSE06": 5.15}, "last_filled_and_first_empty_levels'_shifts_from_the_polar_phase_eV": {"HSE06": [-0.29, -0.91]}, "lowest_sites_found": [{"what": "anion vacancy", "bonded_sites": ["Hf", "La", "La"], "nearest_dopant_A": 2.0}]}}, "r²SCAN+rVV10_structure_of_the_polar_phase": {"cell_A": [[10.506, 0.0, 0.0], [0.0, 10.145, 0.0], [0.0, 0.0, 10.18]], "fractional_positions": {"La": "0.0046 0.9864 0.0092; 0.0021 0.2659 0.2481", "Hf": "0.0134 0.0081 0.4958; 0.9834 0.2386 0.7519; 0.0066 0.5079 0.9879; 0.0157 0.5096 0.5071; 0.9774 0.7250 0.2542; 0.9827 0.7402 0.7402; 0.2592 0.0116 0.2632; 0.2335 0.0115 0.7446; 0.2649 0.2332 0.9961; 0.2665 0.2404 0.5041; 0.2531 0.4976 0.2691; 0.2331 0.5048 0.7565; 0.2631 0.7514 0.9989; 0.2634 0.7450 0.5006; 0.5172 0.0068 0.9995; 0.5222 0.0087 0.5005; 0.4877 0.2452 0.2485; 0.4841 0.2409 0.7522; 0.5081 0.5110 0.9964; 0.5159 0.5128 0.4997; 0.4829 0.7477 0.2459; 0.4813 0.7433 0.7479; 0.7380 0.0162 0.2472; 0.7358 0.0069 0.7489; 0.7609 0.2433 0.9992; 0.7661 0.2426 0.5029; 0.7240 0.5122 0.2469; 0.7278 0.5049 0.7476; 0.7615 0.7370 0.9927; 0.7638 0.7432 0.4964", "O": "0.1544 0.1139 0.1304; 0.1314 0.1331 0.3837; 0.1305 0.1446 0.6241; 0.1231 0.1499 0.8703; 0.0844 0.4905 0.1705; 0.1696 0.3974 0.4253; 0.0634 0.4121 0.6854; 0.1790 0.4052 0.9309; 0.1025 0.7810 0.1208; 0.1206 0.6396 0.3768; 0.1377 0.6404 0.6275; 0.1117 0.6411 0.8804; 0.1742 0.8975 0.4083; 0.0705 0.9032 0.6635; 0.1884 0.8977 0.8990; 0.3956 0.1112 0.1260; 0.3771 0.1156 0.3789; 0.3862 0.1099 0.6237; 0.3671 0.1017 0.8741; 0.3026 0.3300 0.1803; 0.4171 0.3590 0.4160; 0.3144 0.3408 0.6786; 0.4262 0.3414 0.9271; 0.3687 0.6075 0.1284; 0.3699 0.6180 0.3801; 0.3838 0.6068 0.6266; 0.3630 0.6080 0.8760; 0.3304 0.8540 0.1655; 0.4252 0.8560 0.4150; 0.3225 0.8474 0.6666; 0.4337 0.8401 0.9255; 0.6310 0.1508 0.1262; 0.6178 0.1479 0.3756; 0.6354 0.1424 0.6272; 0.6111 0.1428 0.8760; 0.5536 0.4173 0.1764; 0.6748 0.4078 0.4237; 0.5626 0.4062 0.6724; 0.6715 0.4096 0.9247; 0.6241 0.6479 0.1219; 0.6132 0.6499 0.3741; 0.6333 0.6435 0.6229; 0.6127 0.6445 0.8721; 0.5775 0.9094 0.1760; 0.6816 0.9096 0.4252; 0.5688 0.9069 0.6748; 0.6816 0.9103 0.9267; 0.8670 0.1182 0.1289; 0.8665 0.1047 0.3815; 0.8858 0.1055 0.6256; 0.8556 0.1161 0.8680; 0.8082 0.3602 0.1665; 0.9247 0.3471 0.4503; 0.8127 0.3391 0.6860; 0.9350 0.3350 0.9368; 0.8734 0.6118 0.1174; 0.8624 0.5991 0.3725; 0.8818 0.6081 0.6208; 0.8601 0.5937 0.8692; 0.8380 0.8551 0.1661; 0.9299 0.8390 0.4184; 0.8184 0.8447 0.6638; 0.9108 0.8253 0.8984"}}, "notes_on_the_results": {"doubts": ["The cell that is listed as tetragonal is so only on average. It has distorted with the cell's own period, and only 27% of the Hf and Zr that could have eight bonds keep them. An undistorted tetragonal phase would lie higher."]}, "run_times": ["one phase's search with PET-MAD, and its r²SCAN+rVV10 relaxations in our DFT code, 10 runs (95 atoms): 453 to 3,439 s each on 4 vCPUs (AMD EPYC).", "tighter r²SCAN+rVV10 relaxations of the phases in our DFT code, 5 runs (95 atoms): 118 to 202 s each on 8 vCPUs (AMD EPYC, Intel Xeon).", "r²SCAN+rVV10 single points in our DFT code, with a search for lower electronic states and Bader charges (95 atoms): 690 s on 16 vCPUs (AMD EPYC).", "the phases, bands and saddle relaxed again in r²SCAN, in our DFT code, with steps from PET-MAD (95 atoms): 7,501 s on 8 vCPUs (Intel Xeon).", "tighter r²SCAN relaxations of the phases in our DFT code (95 atoms): 2,099 s on 8 vCPUs (Intel Xeon).", "r²SCAN single points in our DFT code, with a search for lower electronic states (95 atoms): 1,386 s on 8 vCPUs (Intel Xeon).", "the phases, bands and saddle relaxed again in PBEsol, in our DFT code, with steps from PET-MAD (95 atoms): 6,178 s on 8 vCPUs (Intel Xeon).", "tighter PBEsol relaxations of the phases in our DFT code (95 atoms): 639 s on 8 vCPUs (Intel Xeon).", "PBEsol single points in our DFT code, with a search for lower electronic states (95 atoms): 368 s on 8 vCPUs (Intel Xeon).", "the phases, bands and saddle relaxed again in LDA, in our DFT code, with steps from PET-MAD (95 atoms): 11,053 s on 8 vCPUs (Intel Xeon).", "tighter LDA relaxations of the phases in our DFT code (95 atoms): 354 s on 8 vCPUs (Intel Xeon).", "LDA single points in our DFT code, with a search for lower electronic states (95 atoms): 280 s on 8 vCPUs (Intel Xeon).", "HSE06 single points in our DFT code, with a search for lower electronic states (95 atoms): 5,758 s on 16 vCPUs (Intel Xeon).", "r²SCAN+rVV10 single points in our DFT code, with a search for lower electronic states (95 atoms): 237 s on 8 vCPUs (AMD EPYC).", "HSE06 single points in our DFT code, with a search for lower electronic states (95 atoms): 102 s on one H100."]}